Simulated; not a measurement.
{"formula": "Li2C2N8·2H2O", "space_group": "P-1", "property": "spin–orbit splittings at the band edges", "method": {"name": "r²SCAN with spin–orbit coupling", "program": "dft", "known_error": "In our tests on 11 semiconductors with no atom heavier than tellurium, r²SCAN's split-off energies were typically 5% under the measured ones (in Carrier and Wei, arXiv:cond-mat/0403409), while its gaps are usually too narrow, and its spin splittings have had only one test against measurement (Sakano et al., arXiv:1205.3005)."}, "notes": ["The bands, and so the gap, were made self-consistent with spin–orbit coupling, with no atom moved.", "The crystal has an inversion, which with time reversal keeps every level twofold, so no band's spins are split.", "Coordinates of k are in the reciprocal axes of the conventional cell.", "The remaining notes are on the crystal's structure and ground state.", "The gap in r²SCAN+rVV10 is typically 20 to 30% too narrow, by our tests."], "values": {"r²SCAN_gap_without_the_coupling_eV": 4.63, "r²SCAN_gap_with_the_coupling_eV": 4.63, "valence_top_at": "near k = (0.14, −0.4, 0.11)", "conduction_bottom_at": "near k = (0.49, 0.32, 0.47)", "valence_spin_splitting_meV": 0, "valence_spin_splitting_coefficient_α_eV_Å": 0, "conduction_spin_splitting_meV": 0, "conduction_spin_splitting_coefficient_α_eV_Å": 0}, "structure": {"cell": {"a": 3.322, "b": 7.319, "c": 7.391, "alpha": 83.17, "beta": 87.87, "gamma": 80.76}, "sites": [["Li", "2i", 0.0634, 0.133, 0.2806], ["C", "2i", 0.0447, 0.5784, 0.4377], ["O", "2i", 0.4629, 0.7709, 0.8414], ["N", "2i", -0.0026, 0.7542, 0.4775], ["N", "2i", 0.1125, 0.8517, 0.3259], ["N", "2i", 0.1874, 0.5664, 0.2673], ["N", "2i", 0.2259, 0.7398, 0.2015], ["H", "2i", 0.4027, 0.7683, 0.9742], ["H", "2i", 0.4324, 0.3597, 0.1799]], "relaxed_in": "r²SCAN+rVV10", "starting_structure": "a calculated one from the Materials Cloud three-dimensional crystals database, as copied in the data set Massive Atomic Diversity"}, "ground_state": {"method": "r²SCAN+rVV10", "program": "dft", "energy_above_hull_meV_per_atom": 181, "magnetic_order": "none"}, "notes_on_the_results": {"notes": ["Without the coupling, neither edge is a threefold level that lies clear of the other bands, so no split-off energy is given."]}, "run_times": {"this_property": ["r²SCAN single point (18 atoms, 56 k-points): 8 s on 4 vCPUs (AMD EPYC).", "r²SCAN single point (18 atoms, 240 k-points): 13 s on 16 vCPUs (AMD EPYC).", "r²SCAN single point with band energies, 2 runs (18 atoms, 56 k-points): 7 s (bands at 61 k-points) and 10 s (bands at 216 k-points) on 16 vCPUs (AMD EPYC).", "r²SCAN+SOC single point with band energies (18 atoms, 56 k-points, with a search for the band edges over many further k-points): 23 s on 16 vCPUs (AMD EPYC).", "Together these used 15 vCPU-minutes."]}}